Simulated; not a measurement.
{"formula": "MgMnPt4Al2", "space_group": "R-3m", "property": "optical response and colour of a metal", "method": {"name": "r²SCAN", "program": "dft", "known_error": "In our tests on 21 metals, its reflectance near 633 nm missed the measured one by 4 percentage points in the median, but by 19 to 28 in copper, TiN and AuAl₂, and in an earlier test by 38 in VN."}, "notes": ["The spectrum is that of independent particles, without local fields or spin–orbit coupling. The free electrons' damping isn't calculated, but taken as 0.1 eV. The transitions between bands are smeared by 0.1 eV, and their lifetimes, which would smooth peaks and dips, are left out.", "A reflectance is a flat surface's at normal incidence, and the colour is that of its mirror reflection in daylight. They and ε are means over polarisations. The film is free-standing and has that mean ε, and the sunlight is AM1.5G. The sphere is far smaller than the wavelength, and a value for a range is a mean over photon energy.", "These are the figures of the magnetic order that is given, and can change much with that order. The plasma energy and colour can be far off if the moments are false.", "The lowest plasmon is taken as the first energy at which ε₁ rises through zero with an ε₂ under 2, or under 5 if that zero is sharp. The strongest peak of energy loss can lie far higher. Over 8 eV ε₁ often grazes zero, so the plasmon can be many eV wide, and another zero could have counted. Its energy hasn't been tested against measurement.", "The remaining notes are on the crystal's structure and ground state.", "r²SCAN can give a metal moments that are too large, or that the real one lacks, and can choose the wrong order."], "structure": {"cell": {"a": 4.367, "c": 21.423}, "sites": [["Mg", "3a", 0, 0, 0], ["Mn", "3b", 0, 0, 0.5], ["Pt", "6c", 0, 0, 0.1258], ["Pt", "6c", 0, 0, 0.376], ["Al", "6c", 0, 0, 0.25]], "relaxed_in": "r²SCAN", "starting_structure": "a calculated one from the Alexandria database"}, "values": {"unscreened_plasma_energy_of_free_electrons_eV": 6.8, "least_unscreened_plasma_energy_over_polarisations_eV": 6.51, "polarisation_of_plasmon_and_onset": "none, as they are those of the mean ε", "lowest_plasmon_eV": 18.83, "interband_onset_eV": null, "reflectance_percent": {"450 nm": 43, "550 nm": 50, "633 nm": 64, "650 nm": 66}, "permittivity_at_633_nm": {"ε1": -7.9, "ε2": 9.5}, "interband_ε2": {"0.5 eV": 53, "0.75 eV": 19, "1 eV": 11, "1.25 eV": 13, "1.5 eV": 13, "2 eV": 8.6, "3 eV": 9.1, "5 eV": 7.6}, "plasmonic_quality_−ε1/ε2_at_633_nm": 0.84, "colour_CIELAB": {"L*": 77, "a*": 7, "b*": 10, "C*": 12}, "sunlight_absorbed_by_an_opaque_piece_percent": 32, "daylight_through_a_10_nm_film_percent": 42, "width_of_hyperbolic_range_eV": 0.0, "absorption_of_a_small_sphere_in_water_um2_per_um3": {"400 to 700 nm": 26, "700 to 1350 nm": 4.6}, "mean_interband_ε2_from_800_to_2500_nm": 18}, "ground_state": {"method": "r²SCAN", "program": "dft", "energy_above_hull_meV_per_atom": 66, "magnetic_order": "ferromagnetic"}, "notes_on_the_results": {"notes": ["The free electrons' plasma energy is 6.80 eV (6.9 across c and 6.5 along c). The mean ε₁ first rises through zero at 2.98 eV, but with an ε₂ of 9.2 that is too damped to count as a plasmon. The lowest zero that is sharp, or has little loss, is the plasmon at 18.83 eV.", "The mean ε₂ of the transitions between bands is already over 1 at 0.3 eV, the lowest energy that is looked at, so no onset is given. A clear window, in which it stays under 1 just above the plasmon, is looked for only where the plasmon lies under 5 eV.", "The absorption of a small sphere of it in water has no strong, clear peak between 0.5 and 5 eV, but rises to 56 μm² per μm³ by 5 eV. The sphere's plasmon needs ε₁ near −3.5 and a small ε₂.", "From 5.33 eV to 6.02 eV, ε₁ is negative for one polarisation and positive for another, and that is the widest of several such stretches. But to count as hyperbolic it has to be larger in size than ε₂ in both, and no such range is 0.05 eV wide. Within that stretch it comes nearest at 5.88 eV, where ε is −0.22 + 6.2i across c and 0.13 + 6.4i along c."]}, "run_times": {"this_property": ["r²SCAN single point with independent-particle optics (8 atoms, 864 k-points, 118 bands, k·p interpolation between the k-points, spin-polarised): 57 s on 16 vCPUs (AMD EPYC)."]}}